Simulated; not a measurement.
{"formula": "MnB4", "space_group": "Pnnm", "property": "surface energy and work function", "of": {"face": "(1 0 0)", "termination": "half a plane of Mn, with B at 0.77 Å beneath it as cut"}, "method": {"name": "r²SCAN on a slab", "program": "dft", "known_error": "In our r²SCAN tests on four faces of Fe and Ni, work functions were 0.25 to 1.0 eV too low, and Fe's mean surface energy matched measurement; other magnets' are untested."}, "notes": ["The slab was started in the crystal's magnetic order, and no other was tried at the face.", "The surface stress is rough: in our test on one face of a metal, it went from 0.8 to 1.9 N/m with the mesh and the thickness.", "The moments are sizes, for each element's outermost atoms, however deep those lie. Each is within a sphere whose radius is about 0.4 of its atom's shortest bond, so a change in that bond at the face changes the value by that alone.", "The cut leaves half of one plane on each side, and a face that ends in a whole plane can have very different values.", "The cut breaks 38.3 Mn–B (2.00 to 2.23 Å) and 19.1 B–B (1.86 to 2.07 Å) bonds per nm², for the two new faces together.", "The slab is bare and stoichiometric. A learned potential (PET-OMat) chose its cut and starting positions, from which r²SCAN relaxed it. A reconstruction may have been missed, and no other thickness was tried.", "The remaining notes are on the crystal's structure and ground state.", "r²SCAN can give a metal moments that are too large, or that the real one lacks, and can choose the wrong order."], "structure": {"cell": {"a": 4.594, "b": 5.336, "c": 2.938}, "sites": [["Mn", "2a", 0, 0, 0], ["B", "4g", 0.1665, 0.3691, 0], ["B", "4g", 0.2345, 0.6835, 0]], "relaxed_in": "r²SCAN", "starting_structure": "a calculated one from the Materials Project", "slab": {"atoms": 60, "thickness_A": 13.8, "surface_cell": {"a": 2.94, "b": 10.67, "gamma": 90.0}}}, "values": {"surface_energy_J_per_m2": 3.13, "work_function_eV": 4.82, "tensile_surface_stress_averaged_over_directions_N_per_m": 2.3, "outer_atoms_move_out_from_slab_middle_A": {"Mn": 0.02}, "moment_within_spheres_of_topmost_atoms_μB": {"Mn": 3.05}, "their_moment_within_spheres_in_the_crystal_μB": {"Mn": 0.74}}, "ground_state": {"method": "r²SCAN", "program": "dft", "energy_above_hull_meV_per_atom": 0, "magnetic_order": "antiferromagnetic"}, "notes_on_the_results": {"notes": ["Another cut of this face gives 3.18 J/m², as the mean of its two sides."]}, "run_times": {"this_property": ["The learned potential PET-OMat, first guess at the structure, which DFT may not use (10 atoms): 7 s on 4 vCPUs (Intel Xeon).", "The learned potential PET-OMat, screening and relaxations of candidate slabs, 3 runs (at most 96 atoms): from 47 s (1 face) to 2.0 min (13 faces) on 16 vCPUs (Intel Xeon), summing to 3.6 min.", "r²SCAN relaxation in a fixed cell, with its SCF unconverged, 2 runs (spin-polarised, cell with vacuum): 5.3 min (60 atoms, 52 k-points) and 14 min (50 atoms, 49 k-points, 2 steps) on 16 vCPUs (AMD EPYC).", "r²SCAN relaxation in a fixed cell, 2 runs (spin-polarised, cell with vacuum, 8 steps): 21 min (60 atoms, 52 k-points) and 51 min (50 atoms, 49 k-points) on 32 vCPUs.", "r²SCAN relaxation in a fixed cell, 2 runs (spin-polarised, cell with vacuum): 9.3 min (30 atoms, 91 k-points, 11 steps) and 10 min (40 atoms, 49 k-points, 12 steps) on 16 vCPUs.", "r²SCAN single point, 8 runs (spin-polarised): from 45 s (10 atoms, 3,135 k-points) to 5.7 min (50 atoms, 110 k-points, cell with vacuum) on 16 vCPUs (AMD EPYC), summing to 19 min.", "Together these used 55 vCPU-hours.", "These runs were for 4 cuts of its faces together."]}}